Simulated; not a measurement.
{"formula": "Rb2MnH5", "space_group": "P4/mmm", "property": "magnetic ordering temperature, exchange couplings and magnons", "method": {"name": "r²SCAN linear response, with a classical Monte Carlo", "program": "The DFT code and UppASD 6.0.2", "known_error": "On insulators it came within a fifth of the measured ordering temperature for 10 of 16 in our first test, but within a quarter for only 3 of 11 in a second, where it gave 0.5 to 5 times the measured one."}, "notes": ["The spins are turned slightly, with all the electrons free to relax, and the energy is mapped on E = −Σ J e·e over pairs of unit vectors, so a positive J favours parallel spins.", "The magnons are from linear spin-wave theory without anisotropy.", "The response is on a k-mesh of 108 points, with 172 empty bands and a smearing of 0.05 eV.", "The Curie–Weiss temperature is much rougher than an ordering temperature, and can have the wrong sign where couplings compete.", "A coupling's neighbours are the number of such pairs that an atom of its first site has, on average.", "With the same couplings, quantum spins S would have mean-field and Curie–Weiss temperatures (S + 1)/S times as large as these classical ones.", "For Cr, Mn, Fe and Ni, r²SCAN's couplings are about 1.1 to 1.7 times too strong (judging by Alaei et al., arXiv:2504.15764). Classical spins order too low, which partly hides that in the temperature.", "The remaining notes are on the crystal's structure and ground state.", "r²SCAN can choose the wrong magnetic order, or give one to a crystal that really has none."], "caution": "Some of these results are doubtful; see the notes after them.", "structure": {"cell": {"a": 6.038, "c": 4.01}, "sites": [["Rb", "2e", 0, 0.5, 0.5], ["Mn", "1a", 0, 0, 0], ["H", "1b", 0, 0, 0.5], ["H", "4j", 0.1987, 0.1987, 0]], "relaxed_in": "r²SCAN", "starting_structure": "a calculated one, made by putting other elements into a structure from the Materials Project or the Crystallography Open Database and relaxing it with the learned potential PET-OMat"}, "values": {"neel_temperature_K": null, "mean_field_temperature_K": 344, "curie_weiss_temperature_K": -255, "model_keeps_the_order": true, "magnon_bandwidth_meV": 54, "fastest_magnon_speed_km_per_s": 32, "slowest_magnon_speed_km_per_s": 1.8, "mean_spins_with_what_they_induce_μB": {"Mn": 3.77}, "chief_couplings": [{"pair": "Mn–Mn", "distance_Å": 4.01, "neighbours": 2, "spins": "opposed", "J_meV": -38.0}, {"pair": "Mn–Mn", "distance_Å": 6.04, "neighbours": 4, "spins": "parallel", "J_meV": -0.24}, {"pair": "Mn–Mn", "distance_Å": 8.02, "neighbours": 2, "spins": "parallel", "J_meV": 6.4}]}, "ground_state": {"method": "r²SCAN", "program": "dft", "energy_above_hull_meV_per_atom": 16, "magnetic_order": "antiferromagnetic"}, "notes_on_the_results": {"notes": ["In this calculation it is an insulator.", "All of one atom's couplings add up to: Mn +88.8 meV. In such a sum each counts as positive where it favours this order. The model fades them out between 7 and 14 Å, and each sum is of the faded ones, though the chief couplings are given whole. In the model, parallel spins lie 77 meV per spin above this order, with the structure held.", "In the model this order is stable against every small turn, so no spiral, canting or other order lies lower.", "In a classical Monte Carlo (UppASD) it orders at 33 K, against 344 K in mean field. Its couplings of over a twentieth of the strongest join the spins only into chains. The Monte Carlo's figure then rests on what little holds the order together, and on the shape of the sample that was simulated, so it isn't given as a value. Whether and where the real crystal orders would also depend on quantum fluctuations and on the anisotropy, which is left out.", "The remaining notes are on the crystal's structure and ground state.", "Without a U, the gap in r²SCAN of a compound with moments on an open d shell can be several times too narrow."]}, "run_times": {"this_property": ["r²SCAN single point (16 atoms, 64 k-points, spin-polarised, light settings): 16 s on 4 vCPUs (Intel Xeon).", "r²SCAN single point with exchange couplings (16 atoms, 108 k-points, spin-polarised): 2.6 min on 16 vCPUs (Intel Xeon).", "UppASD, classical Heisenberg Monte Carlo temperature scan with the model's ground state and spin waves (2 spins and 74 couplings per cell, supercells of some thousands of spins): 28 s on 16 vCPUs (AMD EPYC).", "Together these used 51 vCPU-minutes."]}}